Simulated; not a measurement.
{"formula": "WB", "space_group": "I4_1/amd", "property": "dilute substitutional solute", "of": {"solute": "O", "on_the_site_of": "B"}, "method": {"name": "r²SCAN supercell, relaxed in a fixed cell and corrected for its strain", "program": "dft", "known_error": "In pure non-magnetic metals, plain r²SCAN missed 22 measured heats of solution by 0.13 eV on average and up to 0.5, 32 changes of volume by 0.6 Å³ and up to 3.8, with transition metals' the worst, and 18 bindings with a vacancy by 0.07 eV and up to 0.2, and all three heats at saturation were 0.3 to 0.7 eV too high; no compound was checked."}, "notes": ["One atom of O took the place of one of B in a supercell of 72 atoms that repeats every 9.4 Å, and the atoms were relaxed in the fixed cell.", "No site between the atoms was calculated. Each relaxation kept its starting symmetry, so a lower form with less would have been missed. Zero-point motion and the entropy of vibrations are left out.", "The values leave out spin–orbit coupling."], "values": {"replaces": "B", "heat_of_solution_from_its_element_eV": 0.29, "chemical_potential_of_the_replaced_atom_for_that_heat_from_its_element_eV": -0.72, "heat_of_solution_at_saturation_eV": 4.05, "change_of_volume_Å3_per_solute_atom": 3.1}, "structure": {"origin_choice": 2, "cell": {"a": 3.129, "c": 16.891}, "sites": [["W", "8e", 0, 0.25, 0.0719], ["B", "8e", 0, 0.25, 0.2188]], "relaxed_in": "r²SCAN", "starting_structure": "a measured one from the Crystallography Open Database"}, "ground_state": {"method": "r²SCAN", "program": "dft", "energy_above_hull_meV_per_atom": 0, "magnetic_order": "none"}, "notes_on_the_results": {"notes": ["Its heat of solution on B is 0.29 eV, counted from O₂ molecules. That is for the growth of the host that favours the solute most, with a chemical potential, counted from the element at 0 K, of −0.72 eV for B, in equilibrium with solid W₂B from the Materials Project. At saturation the heat on B is 4.05 eV, with chemical potentials, counted from the elements at 0 K, of −3.76 eV for O and −0.72 eV for B, in equilibrium with solid W₂B from the Materials Project and solid B₂O₃ from the Materials Project. The higher that is, the less dissolves there. The other elements' sites weren't calculated, and may be cheaper.", "Relaxing moves the nearest atoms: 2 B by 0.08 Å outwards on average. By the cell's stress and the host's bulk modulus, each atom of O would swell the crystal by 3.1 Å³, or 30% of a mean atom's volume. No moment was put on the solute."]}, "run_times": {"this_property": ["Choice of a supercell: 2 s on 16 vCPUs (Intel Xeon).", "r²SCAN single point, 5 runs: from 26 s (8 atoms, 1,800 k-points) to 2.2 min (72 atoms, 200 k-points) on 16 vCPUs (AMD EPYC), summing to 5.0 min.", "r²SCAN relaxation in a fixed cell, 2 runs (72 atoms, 3×3×3 k-mesh): 43 s (4 steps) and 96 s (9 steps) on 16 vCPUs.", "Together these used 2.0 vCPU-hours.", "Its runs, timed or not, include those on the perfect crystal, but not any shared ones behind its elements' energies and its competing phases."]}}